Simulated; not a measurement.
{"formula": "Ba2Ir12Si7", "space_group": "P-6", "property": "Bader charges", "method": {"name": "r²SCAN, with Bader's analysis of the density", "program": "our DFT code", "known_error": "In our tests on over 100 crystals, our DFT code's and VASP's mean charges of an element differed by 0.01 e in the median, and by about 0.3 e at most, in perchlorates, where our DFT code's match a calculation with all the electrons."}, "notes": ["Sites are numbered by element in the order of the structure's list, and are given only where an element's atoms differ by 0.05 e or more.", "A Bader charge is not an oxidation state: in a salt it's usually smaller, and in an alloy it also counts how the atoms share the space.", "Our own script averages the atoms' charges, and gives any maximum of the density on a bond between two like atoms of a non-metal or metalloid to those atoms.", "Electrons between the atoms, as in an electride, count as an atom's unless the density has a maximum there.", "The values leave out spin–orbit coupling."], "values": {"mean_charges_e": {"Ba": 1.19, "Ir": -0.94, "Si": 1.26}, "charges_of_unlike_sites_e": {"Ir1": -0.94, "Ir2": -1.3, "Ir3": -0.91, "Ir4": -0.59, "Si1": 1.73, "Si2": 1.18, "Si3": 1.19}, "mean_basin_volumes_Å3": {"Ba": 20.0, "Ir": 18.8, "Si": 9.1}}, "structure": {"cell": {"a": 9.861, "c": 3.912}, "sites": [["Ba", "1a", 0, 0, 0], ["Ba", "1d", "1/3", "2/3", 0.5], ["Ir", "3j", 0.1023, 0.3924, 0], ["Ir", "3j", 0.4004, 0.2154, 0], ["Ir", "3k", 0.0507, 0.7689, 0.5], ["Ir", "3k", 0.5364, 0.0974, 0.5], ["Si", "1e", "2/3", "1/3", 0], ["Si", "3j", 0.0652, 0.6243, 0], ["Si", "3k", 0.2727, 0.0407, 0.5]], "relaxed_in": "r²SCAN", "starting_structure": "a calculated one from the Alexandria database"}, "ground_state": {"method": "r²SCAN", "program": "our DFT code", "energy_above_hull_meV_per_atom": 72, "magnetic_order": "none"}, "run_times": {"this_property": ["Our DFT code, r²SCAN single point with Bader charges (21 atoms, 325 k-points): 66 s on 16 vCPUs (Intel Xeon)."]}}